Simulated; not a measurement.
{"formula": "Ba2HTeF", "space_group": "I-4m2", "property": "orbital make-up of the electronic states", "method": {"name": "r²SCAN+rVV10, with Löwdin's projections of the states", "program": "our DFT code", "known_error": "In our tests on 61 crystals, our DFT code and VASP agreed within 0.05 eV on a centre and 1 point on a share nine times in ten, but another choice of orbitals often changes a share by 10 to 60% of itself, and typically moves a centre by 0.1 eV, or by 0.3 for an early metal's d and 0.7 for a metal's p."}, "notes": ["Our DFT code projects the states on free atoms' orbitals, made orthogonal by Löwdin's method, and our own script averages over energy, so counts and shares are approximate.", "A shell's centre is the mean energy of the middle 80% of its filled states, over all its element's atoms, and its marks are the means around their 10% and 90% points. Its count includes its share of the bonds, so a formally empty shell has one too.", "What a shell has below the lowest energy that is counted, as in the 2s bands of N, O and F, is left out, so its count can be short.", "Energies are from the valence-band top, and states are counted down to −12 eV, or −17 for Ba 5p and Te 5s. A shell may have gaps between its marks, so its centre is a mean and needn't be a level. Weight in a distant band can pull a mark far out, and the centre too.", "The shares of the highest filled and the lowest empty state are means over any states that are degenerate with them. Those within 0.3 eV can differ, since a flatter band nearby can outweigh that state.", "The rest of the states lies in shells that aren't named, such as most elements' outer s, or in no orbital, as between the atoms. Most metals' empty p shells aren't projected on, so their neighbours' counts and shares take in part of that weight.", "The empty d shell of Ba is projected on for the shares, and not for the counts.", "The d shell of Ba is wide enough to take in part of the neighbours' states, so its weight in the filled states can be too high.", "These states are calculated without spin–orbit coupling, which would split Ba 5p and Te 5p.", "The remaining notes are on the crystal's structure and ground state.", "The gap in r²SCAN+rVV10 is typically 20 to 30% too narrow, by our tests.", "With spin–orbit coupling a gap in r²SCAN+rVV10 is usually too narrow, so it needn't be nearer the real one than the gap without."], "structure": {"cell": {"a": 4.375, "c": 13.754}, "sites": [["Ba", "4e", 0, 0, 0.3572], ["H", "2c", 0, 0.5, 0.25], ["Te", "2a", 0, 0, 0], ["F", "2d", 0, 0.5, 0.75]], "relaxed_in": "r²SCAN+rVV10", "starting_structure": "a calculated one from the Alexandria database"}, "values": {"filled_shells": {"Ba 5p": {"electrons_per_atom": 6.0, "centre_eV": -12.39, "lower_mark_eV": -12.8, "upper_mark_eV": -11.8}, "H 1s": {"electrons_per_atom": 1.6, "centre_eV": -1.79, "lower_mark_eV": -2.2, "upper_mark_eV": -1.0}, "Te 5s": {"electrons_per_atom": 1.9, "centre_eV": -9.26, "lower_mark_eV": -9.8, "upper_mark_eV": -9.2}, "Te 5p": {"electrons_per_atom": 5.3, "centre_eV": -0.89, "lower_mark_eV": -1.7, "upper_mark_eV": -0.2}, "F 2p": {"electrons_per_atom": 5.7, "centre_eV": -5.0, "lower_mark_eV": -5.1, "upper_mark_eV": -4.8}}, "shares_within_0.3_eV_of_the_valence_band_top_percent": {"Te 5p": 82, "Ba 5d": 15, "H 1s": 1, "the rest": 2}, "shares_within_0.3_eV_of_the_conduction_band_bottom_percent": {"Ba 5d": 94, "F 2p": 2, "Te 5p": 1, "Te 5s": 1, "the rest": 3}, "shares_of_the_highest_filled_state_percent": {"Te 5p": 86, "Ba 5d": 11, "F 2p": 1, "the rest": 2}, "shares_of_the_lowest_empty_state_percent": {"Ba 5d": 95, "F 2p": 2, "Te 5s": 1, "the rest": 2}}, "ground_state": {"method": "r²SCAN+rVV10", "program": "our DFT code", "energy_above_hull_meV_per_atom": 0, "magnetic_order": "none"}, "notes_on_the_results": {"notes": ["The highest energy at which Ba 5p holds most of the states is −12.12 eV, and the next band begins 2.60 eV above that."]}, "run_times": {"this_property": ["Our DFT code, r²SCAN+rVV10 single point with density of states, 2 runs (5 atoms, 6×6×6 k-mesh, 13×13×13 k-mesh for the density of states): 17 to 31 s each on 16 vCPUs (Intel Xeon).", "Of these, the runs added for the analysis of the shells (methods run: r²SCAN+rVV10) used 4.5 vCPU-minutes.", "Of these, the runs added for the analysis of the band edges (methods run: r²SCAN+rVV10) used 8.3 vCPU-minutes.", "A calculation may also rest on runs that weren't added for it."]}}